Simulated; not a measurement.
{"formula": "TiPd5Au6", "space_group": "Cmmm", "property": "plasma frequency and Fermi velocity", "method": {"name": "r²SCAN", "program": "The DFT code and BoltzTraP2 26.3.1", "known_error": "In our tests on 28 metals, its plasma frequencies missed the measured ones by 13% in the median and were mostly too high, most of all in the magnets Fe and FeSn, at 1.7 and 2.6 times the measured."}, "notes": ["BoltzTraP2 interpolated the bands from 1224 irreducible k-points. The sums over the Fermi surface are at 300 K, without spin–orbit coupling. The plasma frequency is Drude's, unscreened. All electrons are taken to have one mean free path λ, which isn't calculated. Correlations that make electrons heavier are left out."], "values": {"plasma_frequency_eV": 3.88, "rms_fermi_velocity_1e5_m_per_s": 4.6, "resistivity_times_mean_free_path_1e-16_ohm_m2": 16.8, "lowest_plasma_frequency_eV": 3.32, "highest_plasma_frequency_eV": 4.19, "resistivity_times_mean_free_path_along_best_axis_1e-16_ohm_m2": 14.8, "resistivity_times_mean_free_path_along_worst_axis_1e-16_ohm_m2": 22.4}, "structure": {"cell": {"a": 3.957, "b": 12.115, "c": 8.072}, "sites": [["Ti", "2a", 0, 0, 0], ["Pd", "2d", 0, 0, 0.5], ["Pd", "4i", 0, 0.3434, 0], ["Pd", "4j", 0, 0.3337, 0.5], ["Au", "4l", 0, 0.5, 0.2504], ["Au", "8n", 0, 0.1667, 0.2484]], "relaxed_in": "r²SCAN", "starting_structure": "a calculated one from the Alexandria database"}, "ground_state": {"method": "r²SCAN", "program": "dft", "energy_above_hull_meV_per_atom": 48, "magnetic_order": "none"}, "notes_on_the_results": {"notes": ["The plasma frequency is 4.19 eV along a, 4.07 along b and 3.32 along c, with a root mean square of 3.88. On their own k-mesh, these sums have 0.44 states per eV and atom at the Fermi level.", "The resistivity times λ is 14.8 × 10⁻¹⁶ Ω m² along b, 15.0 along a and 22.4 along c, with a harmonic mean of 16.8."]}, "run_times": {"this_property": ["r²SCAN single point with band energies, 8 runs (12 atoms, 240 k-points): from 11 s (bands at 81 k-points) to 96 s (bands at 612 k-points) on 16 vCPUs, summing to 4.6 min.", "BoltzTraP2, band interpolation and Boltzmann transport, 4 runs (12 atoms, 6 bands): from 4 s (81 irreducible k-points) to 11 s (1,224 irreducible k-points) on 4 vCPUs (AMD EPYC), summing to 24 s.", "Together these used 75 vCPU-minutes."]}}